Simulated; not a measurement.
{"formula": "TaNb6Ir", "space_group": "Pm-3", "property": "electric field gradients and quadrupole couplings", "method": {"name": "r²SCAN", "program": "dft", "known_error": "In our tests on 74 crystals, 83 quadrupole couplings of various elements lay typically 10% from the measured ones, and within 25% four times in five, though small ones can be far off."}, "notes": ["The gradients are for atoms at rest. Vzz is the tensor's principal value of largest size. A coupling is the size of eQVzz/h, for the isotope's tabulated quadrupole moment Q (Stone, IAEA, INDC(NDS)-0833, 2021).", "Spin–orbit coupling is left out, which can move the gradients at and beside Ta and Ir. In our tests it moved some heavy elements' by next to nothing, and Bi's in Bi₂Se₃ by over half."], "structure": {"cell": {"a": 5.212}, "sites": [["Ta", "1a", 0, 0, 0], ["Nb", "6f", 0.2536, 0, 0.5], ["Ir", "1b", 0.5, 0.5, 0.5]], "relaxed_in": "r²SCAN", "starting_structure": "a calculated one from the Alexandria database"}, "values": {"sites": {"Ta": {"Vzz_1e21_V_per_m2": 0.0}, "Nb": {"Vzz_1e21_V_per_m2": 11.5, "asymmetry": 0.19, "Vzz_axis": "along ⟨100⟩ (towards a neighbouring Nb)", "isotope": "93Nb", "quadrupole_coupling_size_MHz": 88.8, "highest_NQR_line_MHz": 14.8}, "Ir": {"Vzz_1e21_V_per_m2": 0.0}}}, "ground_state": {"method": "r²SCAN", "program": "dft", "energy_above_hull_meV_per_atom": 31, "magnetic_order": "none"}, "notes_on_the_results": {"notes": ["By Löwdin's projections, Nb's d orbitals hold 4.33 electrons, and dxy + dx²−y² − (dxz + dyz)/2 − dz² is −0.24, with z along the axis of Vzz. These counts move charge from anions to cations, so they compare only between sites with like neighbours, and to about 0.03 electron. A positive imbalance makes Vzz more positive, but uneven p orbitals, which aren't counted, often outweigh it."]}, "run_times": {"this_property": ["r²SCAN single point with electric field gradients (8 atoms, 2,662 k-points): 7 s on 16 vCPUs (AMD EPYC).", "r²SCAN single point with electric field gradients (8 atoms, 1,372 k-points): 22 s on 4 vCPUs (Intel Xeon).", "r²SCAN single point (8 atoms, 686 k-points): 21 s on 4 vCPUs (Intel Xeon).", "Together these used 4.7 vCPU-minutes."]}}